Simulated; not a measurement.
{"material": "amorphous SiO₂/largely crystalline HfO₂ with an oxide layer of 75% Po and 25% Ra", "family": "dipole layers between amorphous silica and largely crystalline hafnia", "design": {"dopant": "Ra", "codopant": "Po", "share": 75}, "added_cations_1e14_per_cm2": {"Po": 5.44, "Ra": 1.81}, "method": "Learned potentials made this structure. NEP89 quenched the two films, and PET-MAD relaxed them, and then, with every mass set to 25 u, melted the middle of the stack at 5000 K, held it at 3200 K for 4.5 ps, cooled it to 1400 K in 9 ps and then to 100 K, and relaxed it. r²SCAN at 500 eV (PAW, Γ point, dipole correction) then relaxed it for up to 12 steps, towards 0.12 eV/Å. Atoms tagged 0 stayed where the potentials put them, and those tagged 2 moved as one body. The undoped stacks' and crystalline oxides' values were calculated beforehand in the DFT code, with the same PAW files. A threshold shift is the vacuum step of a blank, which is the same stack with a layer of HfO₂, less this stack's.", "check_against_measurements": "This method missed its check: for six elements, differences between mean shifts were 0.32 V off, where 0.25 was allowed and predicting no change gives 0.44. That supports a large change's direction, and not its size. The other quantities are unchecked. No measured shift was compared for Po. No measured shift was compared for Ra.", "limits": "There is no silicon channel, gate metal or fixed charge, and the layer was put at the interface by hand. The potentials have no explicit long-range electrostatics. PET-MAD's energies favour large dipoles more than r²SCAN's do, so it probably exaggerates differences between layers. The slab's free faces can set its gap. The melt's height is fixed by an assumed volume for each oxide, which the added thickness mostly repeats.", "note": "This is one small glass. Its step scatters from glass to glass by 0.6 to 1.2 V, depending on the layer, so only the mean of many is a prediction. A state's shares are as the DFT code divides it among the atoms, and another division would give other shares.", "zero_of_the_shifts": "The blank only adds HfO₂ to HfO₂, which should shift nothing, yet its vacuum step lies 0.26 ± 0.05 V from that of the stack with no layer, for an unknown cause. So the zero of these shifts is unsure by about that much, and those from the blank were mostly more negative than the measured ones.", "threshold_shift_of_all_cells_V": {"mean": -1.266, "standard_error": 0.074, "cells": 126, "mean_from_the_stack_with_no_layer": -0.997}, "r2SCAN": {"vacuum_step_hafnia_less_silica_eV": -0.795, "slab_gap_eV": 3.297, "highest_filled_state_shares": {"O": 0.95, "Si": 0.0, "Hf": 0.05, "Ra": 0.0, "Po": 0.0}, "lowest_empty_state_shares": {"O": 0.49, "Si": 0.01, "Hf": 0.09, "Ra": 0.0, "Po": 0.41}, "threshold_shift_V": -0.79, "largest_force_left_eV_per_angstrom": 0.535, "dopants": {"Po": {"effective_coordination_number": 3.67, "oxygen_bond_angstrom": 2.089, "share_of_its_oxygens_on_Si": 0.48, "share_of_its_oxygens_on_Hf": 0.52}, "Ra": {"effective_coordination_number": 8.71, "oxygen_bond_angstrom": 2.957, "share_of_its_oxygens_on_Si": 0.11, "share_of_its_oxygens_on_Hf": 0.94}}, "Si_O_Si_bridges": 40, "oxygens_on_one_Si": 16, "O_O_bonds": 0}, "structure_from_the_learned_potentials": {"cell_angstrom": [10.5, 10.5, 30.0], "elements": "O O Si O O O O Si O O O Si O O O Si O Si Si O O O O O O O Si O Si Si O O O Si O O Si O Si O Si O O O O Si O O Si O Si O O O O Si O O Si O O Si Si O O Si Si O Si Si O O O Hf O Hf O Hf Hf Hf Hf Hf O O O O O Hf O O O O O O O Hf O Hf O Hf O Hf O O Hf O Hf O Hf O O O Hf O O O O Hf O O O O O Hf O Hf Hf O O O Hf O Hf O O O O Hf O Hf O O O O Ra Ra Po O Po O O O O O Po O O Po O Po Po O O O O O", "tags": "0111011001111001111101001101100101010000011001100000110001111011000011011112221212222212111212112221222111221211112221221212112112111111222221211111111111111111111111", "positions_angstrom": [[8.967, 6.445, 8.446], [9.991, 4.6, 16.207], [2.028, 2.562, 11.871], [4.988, 6.835, 9.963], [9.405, 0.626, 8.332], [1.562, 3.886, 14.859], [9.47, 5.184, 10.729], [9.169, 3.607, 6.577], [5.308, 5.463, 5.618], [0.511, 9.737, 16.468], [8.141, 6.208, 12.838], [0.528, 5.178, 15.083], [8.112, 0.316, 15.766], [7.286, 8.563, 8.209], [1.901, 3.538, 7.859], [2.412, 9.884, 11.511], [9.604, 0.462, 11.097], [2.055, 4.321, 9.254], [8.89, 0.038, 9.716], [2.736, 9.57, 9.961], [4.008, 9.13, 7.698], [3.629, 4.743, 9.431], [6.119, 5.39, 8.05], [0.86, 5.498, 9.119], [5.58, 9.338, 10.498], [4.537, 8.4, 14.655], [3.455, 10.267, 8.694], [7.732, 1.388, 13.1], [5.983, 7.811, 10.758], [6.698, 5.622, 6.499], [3.082, 10.198, 5.536], [0.963, 9.286, 11.908], [2.336, 0.606, 7.87], [10.05, 9.948, 12.307], [7.866, 4.524, 6.152], [2.481, 0.988, 11.736], [9.377, 0.523, 6.705], [7.292, 7.122, 6.143], [1.704, 3.716, 6.256], [3.676, 7.601, 5.403], [1.979, 0.696, 6.275], [3.425, 9.006, 12.44], [8.64, 3.718, 12.663], [3.804, 6.419, 7.583], [4.608, 0.813, 9.216], [2.006, 2.559, 15.708], [7.338, 0.519, 9.778], [8.884, 2.026, 6.252], [8.414, 7.812, 9.12], [9.402, 3.874, 8.162], [4.685, 5.792, 8.774], [0.396, 0.261, 6.127], [0.577, 2.645, 12.568], [1.76, 3.252, 10.418], [2.661, 4.949, 5.693], [9.754, 5.168, 9.067], [0.123, 4.007, 5.894], [2.314, 1.247, 14.795], [4.291, 7.837, 13.144], [5.916, 3.446, 13.33], [7.5, 7.413, 10.416], [7.172, 8.71, 6.575], [9.3, 5.151, 12.374], [5.598, 1.316, 11.618], [8.358, 9.813, 6.206], [4.127, 9.036, 6.082], [3.829, 6.07, 6.0], [2.122, 2.226, 5.699], [6.172, 1.84, 13.053], [5.801, 0.421, 10.284], [5.762, 9.239, 5.909], [9.4, 8.966, 9.592], [3.592, 0.434, 17.15], [9.234, 5.577, 20.451], [9.291, 7.421, 15.442], [3.777, 9.344, 23.062], [0.275, 5.463, 24.542], [2.024, 1.508, 24.166], [5.19, 7.272, 16.236], [7.272, 4.1, 23.073], [5.506, 5.247, 20.433], [2.025, 6.76, 24.171], [9.015, 5.51, 22.591], [7.277, 7.908, 24.597], [9.013, 0.26, 22.579], [0.275, 7.906, 24.593], [3.572, 8.99, 20.765], [0.274, 4.097, 23.068], [7.363, 9.31, 20.855], [1.062, 7.85, 18.311], [5.864, 2.022, 17.14], [5.528, 8.23, 22.782], [5.364, 3.948, 18.9], [2.024, 5.509, 22.587], [6.904, 7.689, 17.024], [2.462, 6.464, 17.573], [7.272, 2.655, 24.595], [7.274, 9.346, 23.063], [9.021, 2.984, 22.779], [7.262, 8.387, 19.137], [9.024, 8.23, 22.779], [0.273, 9.345, 23.064], [7.269, 0.213, 24.537], [10.114, 1.479, 19.06], [9.608, 0.667, 17.092], [0.155, 4.083, 20.928], [9.02, 1.509, 24.165], [5.523, 2.983, 22.781], [4.08, 2.57, 18.284], [5.526, 5.512, 22.589], [6.021, 9.852, 18.452], [0.346, 9.543, 20.959], [10.47, 3.452, 18.03], [0.755, 2.046, 16.629], [3.776, 0.21, 24.536], [2.026, 2.98, 22.776], [0.275, 2.653, 24.588], [1.942, 4.939, 20.371], [5.522, 0.26, 22.577], [3.775, 7.905, 24.593], [6.03, 6.906, 19.605], [2.025, 8.23, 22.779], [4.438, 1.176, 19.652], [5.526, 6.759, 24.175], [3.596, 8.321, 17.335], [9.848, 7.946, 17.321], [5.522, 1.506, 24.166], [2.981, 6.532, 19.629], [8.978, 4.359, 18.929], [0.266, 0.213, 24.535], [4.086, 9.856, 19.013], [8.777, 2.435, 17.24], [1.685, 8.22, 20.26], [2.082, 2.806, 19.201], [1.983, 10.22, 19.143], [7.313, 4.537, 20.949], [7.271, 5.463, 24.553], [9.023, 6.76, 24.175], [3.771, 2.652, 24.595], [3.775, 4.097, 23.07], [2.022, 0.258, 22.583], [8.968, 8.768, 12.555], [3.774, 5.462, 24.545], [4.189, 5.739, 16.949], [7.251, 4.503, 16.855], [7.336, 1.399, 20.259], [7.891, 7.8, 14.003], [5.887, 5.976, 14.833], [4.259, 4.551, 13.993], [3.754, 4.293, 20.996], [5.749, 7.687, 12.38], [10.205, 0.295, 13.659], [8.896, 7.031, 18.935], [1.271, 5.015, 18.371], [1.174, 1.094, 20.385], [10.481, 5.424, 13.535], [1.356, 6.391, 15.819], [9.482, 2.25, 13.822], [0.531, 6.59, 20.696], [6.091, 0.307, 16.118], [2.477, 9.894, 15.76], [3.629, 6.34, 13.061], [5.436, 1.031, 14.276], [8.897, 9.518, 18.084], [3.255, 3.096, 16.539], [3.225, 3.402, 12.574]]}, "structure_after_r2SCAN": {"cell_angstrom": [10.5, 10.5, 30.0], "elements": "O O Si O O O O Si O O O Si O O O Si O Si Si O O O O O O O Si O Si Si O O O Si O O Si O Si O Si O O O O Si O O Si O Si O O O O Si O O Si O O Si Si O O Si Si O Si Si O O O Hf O Hf O Hf Hf Hf Hf Hf O O O O O Hf O O O O O O O Hf O Hf O Hf O Hf O O Hf O Hf O Hf O O O Hf O O O O Hf O O O O O Hf O Hf Hf O O O Hf O Hf O O O O Hf O Hf O O O O Ra Ra Po O Po O O O O O Po O O Po O Po Po O O O O O", "tags": "0111011001111001111101001101100101010000011001100000110001111011000011011112221212222212111212112221222111221211112221221212112112111111222221211111111111111111111111", "positions_angstrom": [[8.967, 6.445, 8.446], [9.759, 4.264, 15.856], [1.978, 2.395, 11.753], [4.98, 6.905, 9.903], [9.405, 0.626, 8.332], [1.284, 3.224, 14.666], [9.376, 5.118, 10.638], [9.169, 3.607, 6.577], [5.308, 5.463, 5.618], [0.23, 9.074, 16.204], [7.983, 5.852, 12.77], [0.415, 4.646, 14.769], [7.641, -0.672, 15.462], [7.286, 8.563, 8.209], [1.901, 3.538, 7.859], [2.416, 9.816, 11.494], [9.344, 0.307, 11.215], [2.048, 4.32, 9.252], [8.85, 0.012, 9.702], [2.742, 9.486, 9.938], [4.008, 9.13, 7.698], [3.622, 4.759, 9.451], [6.119, 5.39, 8.05], [0.86, 5.498, 9.119], [5.599, 9.402, 10.632], [4.429, 8.081, 14.679], [3.455, 10.267, 8.694], [7.464, 1.341, 13.473], [5.967, 7.842, 10.749], [6.698, 5.622, 6.499], [3.082, 10.198, 5.536], [0.928, 9.377, 11.979], [2.336, 0.606, 7.87], [9.925, 9.79, 12.375], [7.866, 4.524, 6.152], [2.653, 0.908, 11.58], [9.377, 0.523, 6.705], [7.292, 7.122, 6.143], [1.704, 3.716, 6.256], [3.676, 7.601, 5.403], [1.979, 0.696, 6.275], [3.352, 8.864, 12.459], [8.481, 3.352, 12.233], [3.804, 6.419, 7.583], [4.608, 0.813, 9.216], [1.864, 1.878, 15.401], [7.308, 0.508, 9.644], [8.884, 2.026, 6.252], [8.414, 7.812, 9.12], [9.402, 3.874, 8.162], [4.685, 5.792, 8.774], [0.396, 0.261, 6.127], [0.506, 2.112, 12.32], [1.718, 3.226, 10.373], [2.661, 4.949, 5.693], [9.754, 5.168, 9.067], [0.123, 4.007, 5.894], [2.141, 0.562, 14.475], [4.232, 7.658, 13.093], [5.721, 3.424, 13.427], [7.493, 7.448, 10.429], [7.172, 8.71, 6.575], [9.089, 4.83, 12.182], [5.693, 1.501, 11.484], [8.358, 9.813, 6.206], [4.127, 9.036, 6.082], [3.829, 6.07, 6.0], [2.122, 2.226, 5.699], [5.983, 1.85, 13.036], [5.815, 0.462, 10.254], [5.762, 9.239, 5.909], [9.421, 8.96, 9.554], [3.278, -0.232, 16.85], [8.773, 4.744, 20.012], [9.384, 6.971, 15.061], [3.291, 8.593, 22.608], [-0.21, 4.712, 24.088], [1.538, 0.757, 23.711], [5.123, 6.882, 16.321], [6.787, 3.349, 22.618], [4.981, 4.644, 19.946], [1.54, 6.009, 23.716], [8.53, 4.759, 22.136], [6.792, 7.157, 24.142], [8.527, -0.492, 22.124], [-0.211, 7.155, 24.138], [3.141, 8.187, 20.376], [-0.211, 3.346, 22.613], [6.762, 8.661, 20.411], [0.633, 6.971, 17.926], [5.717, 1.297, 17.038], [5.042, 7.479, 22.327], [4.919, 3.292, 18.509], [1.538, 4.758, 22.132], [7.16, 6.854, 16.61], [2.222, 5.756, 17.231], [6.787, 1.904, 24.14], [6.789, 8.595, 22.608], [8.536, 2.233, 22.324], [6.939, 7.706, 18.767], [8.538, 7.479, 22.324], [-0.212, 8.594, 22.609], [6.784, -0.538, 24.082], [9.656, 0.842, 18.434], [9.276, -0.051, 16.518], [-0.29, 3.252, 20.463], [8.535, 0.758, 23.71], [5.038, 2.232, 22.326], [3.741, 1.803, 18.016], [5.041, 4.761, 22.134], [5.504, 8.663, 17.612], [-0.122, 8.703, 20.498], [10.044, 2.83, 17.403], [0.67, 1.355, 16.371], [3.291, -0.541, 24.081], [1.541, 2.229, 22.321], [-0.21, 1.902, 24.133], [1.521, 4.099, 19.942], [5.036, -0.491, 22.122], [3.29, 7.154, 24.138], [5.578, 6.216, 18.878], [1.54, 7.479, 22.324], [4.333, 0.331, 19.245], [5.041, 6.008, 23.72], [3.11, 7.659, 17.059], [9.348, 7.22, 17.04], [5.037, 0.755, 23.711], [2.671, 5.715, 19.287], [8.542, 3.603, 18.395], [-0.219, -0.538, 24.08], [3.708, 9.078, 18.668], [8.66, 1.831, 16.195], [1.239, 7.407, 19.878], [1.862, 1.908, 19.025], [1.625, 9.477, 18.768], [6.814, 3.889, 20.472], [6.786, 4.712, 24.098], [8.538, 6.009, 23.72], [3.286, 1.901, 24.14], [3.289, 3.346, 22.615], [1.536, -0.494, 22.128], [9.038, 8.449, 12.552], [3.289, 4.711, 24.09], [4.062, 5.235, 16.628], [6.76, 3.763, 16.307], [6.948, 0.837, 19.925], [7.852, 7.478, 13.911], [5.651, 5.808, 14.672], [4.018, 4.49, 13.997], [3.344, 3.531, 20.57], [5.704, 7.604, 12.357], [9.829, 0.071, 13.812], [8.493, 6.359, 18.802], [1.101, 4.119, 17.889], [0.651, 0.332, 19.898], [10.368, 4.882, 13.248], [1.447, 5.74, 15.331], [9.37, 2.128, 13.613], [0.136, 5.729, 20.238], [5.656, -0.156, 15.665], [2.173, 9.216, 15.475], [3.542, 6.202, 12.891], [5.034, 0.946, 14.019], [8.559, 8.887, 17.779], [3.162, 2.424, 16.176], [3.06, 3.268, 12.577]]}, "run_times": ["melt and quench of 2 cells with the learned potential PET-MAD, 64 runs (166 atoms): 2,063 to 6,003 s each on 4 vCPUs (AMD EPYC, Intel Xeon).", "r²SCAN relaxation, 128 runs (166 atoms): 557 to 3,109 s each on 16 vCPUs (AMD EPYC, Intel Xeon).", "HSE06 single point, 4 runs (166 atoms): 847 to 1,569 s each on 16 vCPUs (AMD EPYC, Intel Xeon)."]}